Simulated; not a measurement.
{"formula": "Ca2Au4Zn3In", "space_group": "P-4m2", "property": "relaxed structure and formation energy", "method": {"name": "r²SCAN", "program": "our DFT code", "known_error": "On alloys and other crystals with few anions or none in our tests, it missed measured formation enthalpies by 0.05 eV per atom and volumes by 1.5% on average. Its competing phases and elements may have used any of our builds. Put on one zero, their energies agreed within 0.13 meV per atom in nine of ten, but about one magnetic run in fifty ended in another state."}, "notes": ["A learned potential took the relaxation's first steps, and DFT finished it. No distortion of lower symmetry was looked for, except any that an order of spins or orbitals brings, so the crystal may be unstable against one.", "The values with spin–orbit coupling rest on a further run, with no atom moved. All the others leave it out. In our tests on six compounds, our DFT code and VASP differed by 0.01 eV per atom on average in the coupling's effect on the formation energy.", "The hull is built from a list of measured and predicted phases of these elements, in the same method. Most of those were relaxed by a learned potential and then loosely by DFT, which in a few left the potential's cell as it was.", "In our tests the cohesive energies of 22 transition metals missed by 0.4 eV per atom on average, and a compound carries its elements' errors in proportion.", "The states at the Fermi level are averaged over about 0.1 eV.", "A label such as Au1 counts that element's sites, in the structure's order.", "The formation energy is relative to fcc Ca, fcc Au, hcp Zn and tetragonal In.", "Our list of phases has no other structure of this formula, so none was compared."], "caution": "Some of these results are doubtful; see the notes after them.", "structure": {"cell": {"a": 4.263, "c": 11.436}, "sites": [["Ca", "2g", 0, 0.5, 0.2418], ["Au", "1a", 0, 0, 0], ["Au", "1b", 0.5, 0.5, 0], ["Au", "2g", 0, 0.5, 0.6524], ["Zn", "1c", 0.5, 0.5, 0.5], ["Zn", "2g", 0, 0.5, 0.8708], ["In", "1d", 0, 0, 0.5]], "relaxed_in": "r²SCAN", "before_relaxation": {"source": "a calculated one from the Alexandria database", "space_group": "P-4m2", "cell": {"a": 4.391, "c": 11.251}, "sites": [["Ca", "2g", 0, 0.5, 0.2387], ["Au", "1a", 0, 0, 0], ["Au", "1b", 0.5, 0.5, 0], ["Au", "2g", 0, 0.5, 0.6498], ["Zn", "1c", 0.5, 0.5, 0.5], ["Zn", "2g", 0, 0.5, 0.8735], ["In", "1d", 0, 0, 0.5]]}}, "values": {"formation_energy_eV_per_atom": -0.531, "energy_above_hull_meV_per_atom": 34, "cohesive_energy_eV_per_atom": 3.0, "band_gap_eV": 0.0, "states_at_fermi_level_per_eV_per_atom": 0.41, "unenhanced_sommerfeld_coefficient_mJ_per_K2_per_mol_of_atoms": 0.96, "density_g_per_cm3": 9.42, "volume_Å3_per_atom": 20.79, "magnetic_order": "none", "formation_energy_with_spin_orbit_eV_per_atom": -0.542, "band_gap_with_spin_orbit_eV": 0.0, "states_at_fermi_level_with_spin_orbit_per_eV_per_atom": 0.4, "dimensions_of_bonding": 3, "is_polar": false, "nearest_neighbours_Å": {"Au–Zn": 2.5, "Au–In": 2.75, "Ca–Au": 3.25}, "neighbours": {"Ca": "8 Au (4 at 3.25 and 4 at 3.49 Å), 6 Zn (4 at 3.28 and 2 at 3.64 Å) and 2 In at 3.64 Å", "Au1 and Au2": "4 Zn at 2.59 Å, 4 Au at 3.01 Å and 4 Ca at 3.49 Å [distorted cuboctahedron]", "Au3": "3 Zn (1 at 2.50 and 2 at 2.75 Å), 2 In at 2.75 Å and 4 Ca at 3.25 Å", "Zn1": "4 Au at 2.75 Å, 4 In at 3.01 Å and 4 Ca at 3.64 Å [distorted cuboctahedron]", "Zn2": "5 Au (1 at 2.50 and 4 at 2.59 Å) and 4 Ca at 3.28 Å", "In": "4 Au at 2.75 Å, 4 Zn at 3.01 Å and 4 Ca at 3.64 Å [distorted cuboctahedron]"}, "lowest_mixture_of_other_formulas": [{"formula": "Ca2Au6Zn3", "space_group": "R-3c", "share_of_atoms": 0.39, "formation_energy_eV_per_atom": -0.567, "structure_is_by_analogy": true}, {"formula": "CaAu2Zn4", "space_group": "P4_2/mnm", "share_of_atoms": 0.339, "formation_energy_eV_per_atom": -0.439, "structure_is_from": "Alexandria"}, {"formula": "CaAuIn", "space_group": "Pnma", "share_of_atoms": 0.184, "formation_energy_eV_per_atom": -0.765, "structure_is_from": "the Materials Project"}, {"formula": "Ca2Au3In4", "space_group": "Pnma", "share_of_atoms": 0.087, "formation_energy_eV_per_atom": -0.626, "structure_is_from": "the Materials Project"}], "energy_above_that_mixture_meV_per_atom": 34}, "notes_on_the_results": {"notes": ["In a separate calculation of its elastic constants at 0 K, a strain lowered the structure's energy, so it came out mechanically unstable. These values are for it undistorted.", "No lower state came from starting with parallel spins."]}, "run_times": {"relaxation_and_ground_state": ["The learned potential PET-MAD, first guess at the structure, which DFT may not use (10 atoms): 14 s on 4 vCPUs (AMD EPYC).", "Our DFT code, r²SCAN single point, 5 runs (10 atoms): from 17 s (144 k-points, light settings) to 40 s (384 k-points) on 4 vCPUs (AMD EPYC), summing to 2.5 min.", "Our DFT code, r²SCAN relaxation, 2 runs (10 atoms): 13 s (196 k-points, 5 steps) and 23 s (384 k-points, 7 steps) on 16 vCPUs (AMD EPYC).", "Our DFT code, r²SCAN single point with band energies (10 atoms, 256 k-points, bands at 121 k-points): 13 s on 16 vCPUs (AMD EPYC).", "Our DFT code, r²SCAN single point with density of states (10 atoms, 147 k-points, 1,176-point k-mesh for the density of states): 10 s on 16 vCPUs (AMD EPYC).", "Our DFT code, r²SCAN+SOC single point with density of states (10 atoms, 147 k-points, 1,176-point k-mesh for the density of states): 43 s on 16 vCPUs (AMD EPYC).", "Together these used 38 vCPU-minutes."]}}